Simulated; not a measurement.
{"formula": "LiFePuO6", "space_group": "P4_2nm", "property": "electric field gradients and quadrupole couplings", "method": {"name": "r²SCAN+U (U = 2.5 eV on Fe and 1 eV on Pu)", "program": "dft", "known_error": "In our tests on 74 crystals, none a known magnet or with a U, 83 quadrupole couplings lay typically 10% from the measured ones, but small ones can be far off, and in four salts with nearly degenerate d orbitals Fe's Mössbauer splittings were mostly 1.6 to 3 times too large."}, "notes": ["The gradients are for atoms at rest. Vzz is the tensor's principal value of largest size. A coupling is the size of eQVzz/h, for the isotope's tabulated quadrupole moment Q (Stone, IAEA, INDC(NDS)-0833, 2021). A site's number counts its element's sites in the structure's order.", "Spin–orbit coupling is left out, which can move the gradients at and beside Pu. In our tests it moved some heavy elements' by next to nothing, and Bi's in Bi₂Se₃ by over half.", "The gradients are those of the magnetic state, whose order, uneven filling of the orbitals or slight distortion can give a site a gradient or an asymmetry that the structure's symmetry forbids. Where it makes a site's atoms differ, the largest is given. An NQR line leaves out the hyperfine field of that order, which would split it.", "The remaining notes are on the crystal's structure and ground state.", "In our tests on oxides, the gap in r²SCAN with a U missed measured ones by 0.5 eV on average, and was about as often too wide as too narrow.", "With spin–orbit coupling a gap in r²SCAN+U is usually too narrow, so it needn't be nearer the real one than the gap without.", "r²SCAN+U can choose the wrong magnetic order, or give one to a crystal that really has none."], "caution": "Some of these results are doubtful; see the notes after them.", "values": {"sites": {"Li": {"Vzz_1e21_V_per_m2": -0.099, "asymmetry": 0.98, "isotope": "7Li", "quadrupole_coupling_size_MHz": 0.096, "highest_NQR_line_MHz": 0.055}, "Fe": {"Vzz_1e21_V_per_m2": 4.64, "asymmetry": 0.09}, "Pu": {"Vzz_1e21_V_per_m2": null}, "O1": {"Vzz_1e21_V_per_m2": -6.25, "asymmetry": 0.84, "isotope": "17O", "quadrupole_coupling_size_MHz": 3.87, "highest_NQR_line_MHz": 1.05}, "O2": {"Vzz_1e21_V_per_m2": 7.04, "asymmetry": 0.07, "isotope": "17O", "quadrupole_coupling_size_MHz": 4.36, "highest_NQR_line_MHz": 1.31}, "O3": {"Vzz_1e21_V_per_m2": 8.76, "asymmetry": 0.05, "isotope": "17O", "quadrupole_coupling_size_MHz": 5.43, "highest_NQR_line_MHz": 1.63}}}, "structure": {"cell": {"a": 4.849, "c": 8.751}, "sites": [["Li", "2a", 0, 0, 0], ["Fe", "2a", 0, 0, 0.3161], ["Pu", "2a", 0, 0, 0.6622], ["O", "4c", 0.1789, 0.1789, 0.4868], ["O", "4c", 0.1898, 0.1898, 0.8191], ["O", "4c", 0.1855, 0.1855, 0.1723]], "relaxed_in": "r²SCAN+U (U = 2.5 eV on Fe and 1 eV on Pu)", "starting_structure": "a calculated one from the Alexandria database"}, "ground_state": {"method": "r²SCAN+U", "program": "dft", "energy_above_hull_meV_per_atom": 184, "magnetic_order": "ferromagnetic"}, "notes_on_the_results": {"notes": ["In 10²¹ V/m², Vzz comes out as −59.7 (asymmetry 0.23) at Pu. That isn't given as a value, since the f shell may be partly filled, and this calculation can't be relied on for which of its orbitals are filled.", "Where the asymmetry is near 1, Vzz's sign and axis say little.", "The remaining notes are on the crystal's structure and ground state.", "The ground state's moments on plutonium are the spins alone, without the orbital moments that spin–orbit coupling brings. The real moments on plutonium, and their order, may be quite different, or they may vanish.", "The gap depends on the magnetic order: on the k-points of the final runs in r²SCAN+U, an order with opposed spins at +1.7 meV per Fe or Pu atom has a gap about 0.4 eV wider than the given order's.", "The electrons with a U may settle in several states, and this is the lowest that a search found in this cell."]}, "run_times": {"this_property": ["r²SCAN+U single point with electric field gradients (18 atoms, 256 k-points, spin-polarised): 43 s on 16 vCPUs (Intel Xeon)."]}}